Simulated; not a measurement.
{"formula": "TiAl3", "space_group": "Pm-3m", "property": "core-level binding energy in X-ray photoemission", "of": {"line": "Al 2p3/2"}, "method": {"name": "HSE06 without the valence electrons' spin–orbit coupling, with a core electron lifted to the Fermi level on one atom in a supercell of 32 atoms, and the valence electrons relaxed (ΔSCF)", "program": "dft", "known_error": "In our tests without moments, this calculation in HSE06 missed 25 measured lines of B to Ti by 0.45 eV on average, mostly on the low side."}, "notes": ["The energies are the calculation's own, with no measured line to set their scale. In the supercell, the DFT code's search for a lower state of the electrons was off. Satellites, vibrations and surfaces are left out."], "caution": "The crystal's structure or ground state is in some doubt; see the notes after the results.", "values": {"binding_energy_from_the_fermi_level_eV": 72.86, "counted_from": "the Fermi level"}, "structure": {"cell": {"a": 3.956}, "sites": [["Ti", "1a", 0, 0, 0], ["Al", "3c", 0, 0.5, 0.5]], "relaxed_in": "r²SCAN", "starting_structure": "a calculated one from the Materials Cloud three-dimensional crystals database, as copied in the data set Massive Atomic Diversity"}, "ground_state": {"method": "r²SCAN", "program": "dft", "energy_above_hull_meV_per_atom": 33, "magnetic_order": "none"}, "notes_on_the_results": {"notes": ["The same calculation in plain r²SCAN gives 74.34 eV. Part of that difference is the core's own, and alike in all of the element's crystals.", "The remaining notes are on the crystal's structure and ground state.", "The crystal lies 33 meV per atom above another structure of this formula, in space group I4/mmm."]}, "run_times": {"this_property": ["HSE06 single point (4 atoms, 432 k-points): 18 s on 16 vCPUs (AMD EPYC).", "HSE06 ΔSCF core-level binding energy from a ground state and a spin-polarised core-hole run (32 atoms, 54 k-points): 16 min on 16 vCPUs (AMD EPYC).", "r²SCAN single point (4 atoms, 432 k-points): 6 s on 4 vCPUs (AMD EPYC).", "r²SCAN ΔSCF core-level binding energy from a ground state and a spin-polarised core-hole run (32 atoms, 54 k-points): 25 s on 16 vCPUs (AMD EPYC).", "Together these used 4.6 vCPU-hours."]}}